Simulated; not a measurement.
{"formula": "NaBC4N4", "space_group": "Fd-3m", "property": "refractive index and optical absorption", "method": {"name": "r²SCAN by independent particles, moved to HSE06's gap, without excitons, local fields, phonons or spin–orbit coupling", "program": "dft", "known_error": "In our tests on 54 crystals with direct gaps over 1.2 eV, it missed the refractive index measured below the gap by 3% on average, while Abbe numbers were about a quarter too high, and absorption near the edge was often only half the measured."}, "notes": ["The onsets share the error of HSE06's gap. In our tests on 19 crystals other than halides to which it gave over 6 eV, HSE06 missed the measured gap, mostly an edge of absorption, by 0.65 eV on average, and was usually too narrow.", "The remaining notes are on the crystal's structure and ground state.", "The gap in r²SCAN is typically 20 to 30% too narrow, by our tests."], "values": {"refractive_index_at_long_wavelengths": 1.45, "electronic_permittivity": 2.11, "refractive_index_at_589_nm": 1.47, "abbe_number": 46, "onset_of_direct_absorption_at_1_per_μm_eV": 8.22, "onset_above_band_gap_eV": 0.01, "onset_of_direct_absorption_at_10_per_μm_eV": 8.28, "direct_absorption_at_589_nm_per_μm": 0, "efficiency_of_an_ideal_solar_cell_0.5_μm_thick_by_direct_absorption_percent": 0.0}, "structure": {"origin_choice": 2, "cell": {"a": 11.789}, "sites": [["Na", "8a", 0.125, 0.125, 0.125], ["B", "8b", 0.375, 0.375, 0.375], ["C", "32e", 0.2974, 0.2974, 0.2974], ["N", "32e", 0.241, 0.241, 0.241]], "relaxed_in": "r²SCAN", "starting_structure": "a measured one from the Crystallography Open Database"}, "ground_state": {"method": "r²SCAN", "program": "dft", "energy_above_hull_meV_per_atom": 437, "magnetic_order": "none"}, "notes_on_the_results": {"notes": ["Every transition is moved up by 1.14 eV, which makes the least direct gap 8.22 eV, as in HSE06. That is also its band gap, to within 0.02 eV.", "The transition across r²SCAN's least direct gap, at Γ, is weak: its Kane energy 2|p|²/m is 0.44 eV, as a mean over polarisations. Several states lie at each end, and the Kane energy is summed over those at one end. The first transition at that point whose mean Kane energy is 1 eV or more lies 0.14 eV higher. But absorption is strong just above that gap, so the transition across the least direct gap doesn't describe the edge.", "Up to 15 eV, the mean ε₂, smoothed by 0.1 eV, has 5 peaks, of which the lowest in energy and the most prominent are 9.5 at 8.9 eV, 1.5 at 10.1 eV, 2.3 at 11.2 eV and 3.9 at 13.5 eV."]}, "run_times": {"this_property": ["HSE06 single point with band energies (20 atoms, 16 k-points, bands at 2 k-points): 10 s on 16 vCPUs (AMD EPYC).", "r²SCAN single point with independent-particle optics (20 atoms, 4×4×4 k-mesh, 139 bands, k·p interpolation between the k-points): 31 s on 4 vCPUs (AMD EPYC).", "r²SCAN single point with independent-particle optics (20 atoms, 4×4×4 k-mesh, 1 k-point for the optics, 56 empty bands): 11 s on 4 vCPUs (AMD EPYC).", "Together these used 5.5 vCPU-minutes."]}}